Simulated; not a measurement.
{"formula": "VO2", "space_group": "C2/c", "property": "refractive index and optical absorption", "method": {"name": "r²SCAN+U by independent particles, moved to HSE06's gap, without excitons, local fields, phonons or spin–orbit coupling", "program": "dft", "known_error": "We have no test on magnets, and in our tests on 54 other crystals with direct gaps over 1.2 eV, it missed the refractive index measured below the gap by 3% on average."}, "notes": ["HSE06 can hold up moments and open a false gap in a compound that is really a metal, as many with one d electron or a mixed valence are.", "The onsets share the error of HSE06's gap. In our tests on seven magnetic oxides of Ti or V, HSE06's gap was 0.9 to 2.2 eV wider than the measured one.", "The remaining notes are on the crystal's structure and ground state.", "In our tests on oxides, the gap in r²SCAN with a U missed measured ones by 0.5 eV on average, and was about as often too wide as too narrow.", "r²SCAN+U can choose the wrong magnetic order, or give one to a crystal that really has none.", "With a U, an order of the d orbitals can distort a crystal far more than it really does."], "caution": "Some of these results are doubtful; see the notes after them.", "structure": {"cell": {"a": 5.586, "b": 8.249, "c": 6.213, "beta": 91.24}, "sites": [["V", "4a", 0, 0, 0], ["V", "4e", 0, 0.3569, 0.25], ["O", "8f", 0.0005, 0.2366, 0.0352], ["O", "8f", 0.2347, 0.0234, 0.7461]], "relaxed_in": "r²SCAN+U (U = 1 eV on V)", "starting_structure": "a calculated one from the Open Quantum Materials Database"}, "values": {"refractive_index_at_long_wavelengths": 2.31, "electronic_permittivity": 5.35, "refractive_index_at_589_nm": 2.61, "refractive_index_at_589_nm_by_polarisation": {"at 41° from a": 2.43, "along b": 2.67, "at 42° from c": 2.72}, "birefringence_at_long_wavelengths": 0.18, "birefringence_at_589_nm": 0.289, "abbe_number": null, "onset_of_direct_absorption_at_1_per_μm_eV": 2.25, "onset_above_band_gap_eV": 0.29, "onset_of_direct_absorption_at_10_per_μm_eV": 2.34, "direct_absorption_at_589_nm_per_μm": 0, "efficiency_of_an_ideal_solar_cell_0.5_μm_thick_by_direct_absorption_percent": 15.0}, "measured": ["Measured on VO2 (P21/c): electronic permittivity 12 (295 K, infrared micro-transmission).", "Measured on VO2 (P21/c): electronic permittivity 9.7.", "Measured on VO2 (P21/c): refractive index 2.51 (at 630 nm).", "Measured on VO2 (P21/c): refractive index 2.76 (at 3400 nm).", "Measured on VO2 (P21/c): refractive index 2.59."], "ground_state": {"method": "r²SCAN+U", "program": "dft", "energy_above_hull_meV_per_atom": 22, "magnetic_order": "ferromagnetic", "kind_of_order_is_decided_in_this_method": false}, "notes_on_the_results": {"notes": ["Every transition is moved up by 1.15 eV, which makes the least direct gap 2.17 eV, as in HSE06. The band gap in HSE06 is 1.96 eV, and without phonons nothing is absorbed between the two.", "The transition across r²SCAN+U's least direct gap, at Γ, is forbidden or nearly so: its Kane energy 2|p|²/m is under 0.01 eV. No transition at that point up to 3.0 eV higher has a mean Kane energy of 1 eV.", "The polarisations' onsets lie close together: their spread, from where one reaches 1 per μm to where all do, is 0.03 eV.", "Up to 9 eV, the mean ε₂, smoothed, has peaks of 2.6 at 2.5 eV, 2.7 at 3.5 eV and 6.3 at 6.0 eV.", "The mean index rises by 0.0654 from 656 to 486 nm, for an Abbe number of 24.7, which doesn't count, since the crystal absorbs at or near those wavelengths.", "Sunlight (AM1.5G) offers 15.4 mA/cm² above the band gap of 1.96 eV, of which a film 500 nm thick on a mirror, with no reflection at its front, absorbs 9.9 by direct transitions. With only the radiative loss of a perfect absorber with that gap, a film's efficiency would be 15.0%. That is as uncertain as the absorption near the edge.", "The shift exceeds the gap that it corrects, so the strength of the absorption near the edge is uncertain. Where that absorption is strong, the index is uncertain too, even at long wavelengths. In a magnet one shift for all transitions is crude, and those within an ion's own shell, which colour many such crystals, are missing.", "The remaining notes are on the crystal's structure and ground state.", "The crystal's relaxation began in space group Cmcm with 12 atoms in the primitive cell, and didn't keep that symmetry.", "The crystal lies 22 meV per atom above another structure of this formula, one from our own calculations in space group P2_1/c.", "Another structure of this formula, a measured one (COD 3000344) in space group P2_1/c, lies 13 meV per atom below the crystal.", "The magnetic order is undecided, since the lowest states are too close to rank with confidence."]}, "run_times": {"this_property": ["HSE06 single point with band energies (12 atoms, 63 k-points, bands at 7 k-points, spin-polarised): 61 s on 16 vCPUs (AMD EPYC).", "r²SCAN+U single point with independent-particle optics, 2 runs (12 atoms, 294 k-points, spin-polarised): 49 s (1 k-point for the optics, 36 empty bands) and 8.1 min (53 empty bands) on 16 vCPUs (AMD EPYC).", "Together these used 2.7 vCPU-hours."]}}